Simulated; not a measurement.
{"series": "Reduction of Cr(VI) with 4 × fluoride, at a net charge of q, to Cr(III), with a proton for each electron", "what_changes": "the net charge q, by protons", "about": "These values are gathered from the members' own records, and the series may have further members that aren't given here. A pair of members is compared in the methods that have both. The methods disagree on it if two put it in opposite orders, each by more than any stated margin, and it's otherwise too close to tell if one is within that margin. Signs are counted likewise. A percentage is null where the mean size is within the margin. Agreement between methods doesn't show that they're right.", "quantities": [{"quantity": "standard potential against the hydrogen electrode, in V, with 12 outer waters", "methods_and_checks": ["Single points in def2-TZVPD and SMD water, with any CCSD(T) in a local approximation (DLPNO) and near its basis limit, on B3LYP-D4's structures and vibrations of the lowest forms that a learned potential proposed, at 25 °C. Any CCSD(T) has ωB97M-V's outer waters. All methods share their arrangements, which scatter by about 6 kJ/mol a solute, so small differences between members may be chance. Against 76 potentials that were measured, or follow from measured constants, ωB97M-V's values with 12 outer waters were 0.20 V off on average (34% of their mean size), with a mean error of +0.12. The other methods' average misses were: PBE0-D3(BJ) 0.19, r²SCAN-D4 0.31, CCSD(T) 0.08 (on 12). Between like-charged cases that differ only in the ion or the ligand, the 104 changes were off by 35% of their measured mean size, and 96% of the 83 of 0.2 V or more had the right sign. Within one oxidation state, the 46 changes were off by 14% of their measured mean size, and 100% of the 35 of 0.2 V or more had the right sign. The check of ωB97M-V, whose marks were 0.3 V, 50% and 85%, was passed."], "members": [{"member": "q = −1", "note": "[CrOF₄(OH)]⁻ + 3 H⁺ + 3 e⁻ ⇌ [CrF₄(H₂O)₂]⁻. Its record lists a doubt.", "ωB97M-V": 2.55, "PBE0-D3(BJ)": 2.41, "r²SCAN-D4": 1.77}, {"member": "q = −2", "note": "[CrO₂F₄]²⁻ + 3 H⁺ + 3 e⁻ ⇌ [CrF₄(OH)(H₂O)]²⁻.", "ωB97M-V": 2.02, "PBE0-D3(BJ)": 1.9, "r²SCAN-D4": 1.32}], "agreement": {"margin": 0.05, "all methods": {"on_each_member's_sign": {"agree": 2, "disagree": 0}, "on_each_pair's_order": {"agree": 1, "disagree": 0}}, "PBE0-D3(BJ) against ωB97M-V": {"on_each_member's_sign": {"agree": 2, "disagree": 0}, "on_each_pair's_order": {"agree": 1, "disagree": 0}, "mean_difference": -0.13, "mean_absolute_difference_as_percent_of_the_mean_size": 5.7, "mean_absolute_difference_in_changes_between_members_as_percent_of_their_mean_size": 3.8}, "r²SCAN-D4 against ωB97M-V": {"on_each_member's_sign": {"agree": 2, "disagree": 0}, "on_each_pair's_order": {"agree": 1, "disagree": 0}, "mean_difference": -0.74, "mean_absolute_difference_as_percent_of_the_mean_size": 32.4, "mean_absolute_difference_in_changes_between_members_as_percent_of_their_mean_size": 15.1}}}, {"quantity": "standard potential against the hydrogen electrode, in V, with no outer waters", "methods_and_checks": ["Single points in def2-TZVPD and SMD water, with any CCSD(T) in a local approximation (DLPNO) and near its basis limit, on B3LYP-D4's structures and vibrations of the lowest forms that a learned potential proposed, at 25 °C. Each species' form was chosen by ωB97M-V, allowing for outer waters, and so needn't be its lowest without them, or in another method. Against 76 potentials that were measured, or follow from measured constants, ωB97M-V's values with no outer waters were 0.47 V off on average (83% of their mean size), with a mean error of +0.43. The other methods' average misses were: PBE0-D3(BJ) 0.36, r²SCAN-D4 0.27, LC-ωPBE-D3(BJ) 0.44, CCSD(T) 0.29 (on 12). Between like-charged cases that differ only in the ion or the ligand, the 104 changes were off by 29% of their measured mean size, and 99% of the 83 of 0.2 V or more had the right sign. Within one oxidation state, the 46 changes were off by 18% of their measured mean size, and 100% of the 35 of 0.2 V or more had the right sign. The check of ωB97M-V, whose marks were 0.3 V, 50% and 85%, was missed."], "members": [{"member": "q = −1", "note": "[CrOF₄(OH)]⁻ + 3 H⁺ + 3 e⁻ ⇌ [CrF₄(H₂O)₂]⁻. Its record lists a doubt.", "ωB97M-V": 2.33, "PBE0-D3(BJ)": 2.14, "r²SCAN-D4": 1.48, "LC-ωPBE-D3(BJ)": 2.26}, {"member": "q = −2", "note": "[CrO₂F₄]²⁻ + 3 H⁺ + 3 e⁻ ⇌ [CrF₄(OH)(H₂O)]²⁻.", "ωB97M-V": 1.92, "PBE0-D3(BJ)": 1.75, "r²SCAN-D4": 1.14, "LC-ωPBE-D3(BJ)": 1.83}], "agreement": {"margin": 0.05, "all methods": {"on_each_member's_sign": {"agree": 2, "disagree": 0}, "on_each_pair's_order": {"agree": 1, "disagree": 0}}, "PBE0-D3(BJ) against ωB97M-V": {"on_each_member's_sign": {"agree": 2, "disagree": 0}, "on_each_pair's_order": {"agree": 1, "disagree": 0}, "mean_difference": -0.18, "mean_absolute_difference_as_percent_of_the_mean_size": 8.5, "mean_absolute_difference_in_changes_between_members_as_percent_of_their_mean_size": 4.9}, "r²SCAN-D4 against ωB97M-V": {"on_each_member's_sign": {"agree": 2, "disagree": 0}, "on_each_pair's_order": {"agree": 1, "disagree": 0}, "mean_difference": -0.815, "mean_absolute_difference_as_percent_of_the_mean_size": 38.4, "mean_absolute_difference_in_changes_between_members_as_percent_of_their_mean_size": 17.1}, "LC-ωPBE-D3(BJ) against ωB97M-V": {"on_each_member's_sign": {"agree": 2, "disagree": 0}, "on_each_pair's_order": {"agree": 1, "disagree": 0}, "mean_difference": -0.08, "mean_absolute_difference_as_percent_of_the_mean_size": 3.8, "mean_absolute_difference_in_changes_between_members_as_percent_of_their_mean_size": 4.9}}}]}